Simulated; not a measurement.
{"formula": "Na2PbNpF8", "space_group": "Pmmm", "property": "magnetic ordering temperature, exchange couplings and magnons", "method": {"name": "r²SCAN+U (U = 1 eV on Np) fit to collinear orders' energies, with a classical Monte Carlo", "program": "The DFT code and UppASD 6.0.2", "known_error": "Our tests had too few crystals with such spins to give its error."}, "notes": ["These values belong to the calculated collinear order, which may well not be the real one, and another order would have others.", "The couplings are from the energies of collinear orders, with the relaxed crystal held. 14 runs were made, in cells of up to 24 atoms. The k-meshes have 24 to 36 points.", "The Curie–Weiss temperature is much rougher than an ordering temperature, and can have the wrong sign where couplings compete.", "With the same couplings, quantum spins S would have mean-field and Curie–Weiss temperatures (S + 1)/S times as large as these classical ones.", "With a U the couplings and magnons may still be too strong. Classical spins order too low, which can hide that in the temperature.", "The remaining notes are on the crystal's structure and ground state.", "The ground state's moments on neptunium are the spins alone, without the orbital moments that spin–orbit coupling brings. The real moments on neptunium, and their order, may be quite different, or they may vanish.", "r²SCAN+U can choose the wrong magnetic order, or give one to a crystal that really has none."], "caution": "The crystal's structure or ground state is in some doubt; see the notes after the results.", "values": {"curie_temperature_K": null}, "structure": {"cell": {"a": 3.97, "b": 5.606, "c": 8.015}, "sites": [["Na", "2q", 0, 0, 0.2322], ["Pb", "1f", 0.5, 0.5, 0], ["Np", "1h", 0.5, 0.5, 0.5], ["F", "2m", 0, 0.2426, 0], ["F", "2n", 0, 0.2775, 0.5], ["F", "4v", 0.5, 0.2582, 0.2816]], "relaxed_in": "r²SCAN+U (U = 1 eV on Np)", "starting_structure": "a calculated one from the Alexandria database"}, "ground_state": {"method": "r²SCAN+U", "program": "dft", "energy_above_hull_meV_per_atom": 26, "magnetic_order": "ferromagnetic", "kind_of_order_is_decided_in_this_method": false}, "notes_on_the_results": {"notes": ["Because of the f moments of Np, none of the figures below is given as a value.", "They are fitted to E = −Σ J e·e over pairs of unit vectors, so a positive J favours parallel spins. There are 4 couplings, out to 8.0 Å, which take in those of longer bonds. Of the couplings, 1 is too small to tell from none, and taken as none. The fit has no separate term for one bond within that reach, at 7.94 Å, so its coupling is either missing or taken in by others. The fit misses the energies by 0.00 meV per spin, where those energies span 0.78 meV per spin. The spins are Np 3.0 μB, by the orders' net moments. Spin–orbit coupling is left out, and the functional describes the f moments of Np badly, so what follows may be far from the truth.", "The chief couplings in meV, each with the first atom's number of such neighbours: Np–Np +0.36 (2 at 3.97 Å), −0.02 (2 at 5.61 Å), +0.01 (2 at 8.01 Å).", "All of one atom's couplings add up to: Np +0.72 meV.", "Cooled in UppASD, the model ends in another collinear order, 0.03 meV per spin below this order. That gain is 7.7% of the cooled state's energy. In that state the Np–Np pairs at 5.61 Å that are parallel in this order have a mean cosine of −1.00.", "In a classical Monte Carlo (UppASD) the cooled state orders at 1.0 K, against 3.0 K in mean field. That state isn't the collinear order that was calculated. The Curie–Weiss temperature is +2.8 K for these classical spins.", "The remaining notes are on the crystal's structure and ground state.", "The magnetic order is undecided, since the lowest states are too close to rank with confidence."]}, "run_times": {"this_property": ["r²SCAN+U single point, 14 runs (24 atoms, spin-polarised): from 53 s to 2.1 min (both of those: 24 k-points) on 4 vCPUs (Intel Xeon), summing to 20 min.", "UppASD, classical Heisenberg Monte Carlo temperature scan with the model's ground state (1 spin and 3 couplings per cell, supercells of some thousands of spins): 27 s on 16 vCPUs (AMD EPYC).", "Together these used 87 vCPU-minutes."]}}